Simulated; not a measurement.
{"formula": "Ca4AgAl", "space_group": "P4/mmm", "property": "orbital make-up of the electronic states", "method": {"name": "r²SCAN, with Löwdin's projections of the states", "program": "our DFT code", "known_error": "In our tests on 61 crystals, our DFT code and VASP agreed within 0.05 eV on a centre and 1 point on a share nine times in ten, but another choice of orbitals often changes a share by 10 to 60% of itself, and typically moves a centre by 0.1 eV, or by 0.3 for an early metal's d and 0.7 for a metal's p."}, "notes": ["Our DFT code projects the states on free atoms' orbitals, made orthogonal by Löwdin's method, and our own script averages over energy, so counts and shares are approximate.", "A shell's centre is the mean energy of the middle 80% of its filled states, over all its element's atoms, and its marks are the means around their 10% and 90% points. Its count includes its share of the bonds, so a formally empty shell has one too.", "Energies are from the Fermi level, and states are counted down to −12 eV, or −17 for Al 3p. A shell may have gaps between its marks, so its centre is a mean and needn't be a level. Weight in a distant band can pull a mark far out, and the centre too.", "Densities of states are of both spins, and are converged to about 5%, except beside narrow peaks and in dips. Those at the Fermi level are averaged over about 0.1 eV, so beside a steep edge they take in its tail.", "The rest of the states lies in shells that aren't named, such as most elements' outer s, or in no orbital, as between the atoms. Most metals' empty p shells aren't projected on, so their neighbours' counts and shares take in part of that weight.", "The empty d shell of Ca is projected on for the shares, and not for the counts.", "The d shell of Ca is wide enough to take in part of the neighbours' states, so its weight at the Fermi level can be too high."], "structure": {"cell": {"a": 3.707, "c": 13.562}, "sites": [["Ca", "2g", 0, 0, 0.3619], ["Ca", "2h", 0.5, 0.5, 0.1331], ["Ag", "1a", 0, 0, 0], ["Al", "1d", 0.5, 0.5, 0.5]], "relaxed_in": "r²SCAN", "starting_structure": "a calculated one from the Alexandria database"}, "values": {"filled_shells": {"Ag 4d": {"electrons_per_atom": 9.9, "centre_eV": -4.97, "lower_mark_eV": -5.2, "upper_mark_eV": -4.7}, "Al 3p": {"electrons_per_atom": 3.1, "centre_eV": -1.35, "lower_mark_eV": -3.4, "upper_mark_eV": -0.3}}, "states_at_the_fermi_level_per_eV_per_atom": 0.86, "mean_states_per_eV_per_atom_in_ranges_from_the_fermi_level": {"−1.5 to 0 eV": 0.6, "−0.3 to 0 eV": 0.8, "0 to 0.3 eV": 0.71, "0 to 1.5 eV": 0.8}, "shares_at_the_fermi_level_percent": {"Ca 3d": 57, "Al 3p": 13, "Ag 4d": 1, "the rest": 29}, "states_at_the_fermi_level_per_eV_per_atom_of_its_element": {"Ca 3d": 0.74, "Ag 4d": 0.038, "Al 3p": 0.68}}, "ground_state": {"method": "r²SCAN", "program": "our DFT code", "energy_above_hull_meV_per_atom": 52, "magnetic_order": "none"}, "notes_on_the_results": {"notes": ["Within 1.5 eV of the Fermi level the density of states, per eV and atom and averaged over about 0.1 eV, is highest (1.53) at +1.45 eV. Within 1.5 eV of the Fermi level it is lowest (0.40) at −1.20 eV."]}, "run_times": {"this_property": ["Our DFT code, r²SCAN single point with density of states, 2 runs (6 atoms, 300 k-points, 1,620-point k-mesh for the density of states): 28 s each on 4 vCPUs (AMD EPYC).", "Of these, the runs added for the analysis of the shells (methods run: r²SCAN) used 1.9 vCPU-minutes.", "Of these, the runs added for the analysis of the Fermi level (methods run: r²SCAN) used 1.9 vCPU-minutes.", "A calculation may also rest on runs that weren't added for it."]}}